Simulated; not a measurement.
{"formula": "NbSe2", "space_group": "P6_3/mmc", "property": "vacancy", "of": {"defect": "Nb vacancy", "charge": 0}, "method": {"name": "r²SCAN+rVV10 supercell, relaxed in a fixed cell", "program": "dft", "known_error": "In 25 pure metals the vacancy's energy was 0.3 eV from the measured one on average and up to 1.1 eV off; no alloy or metallic compound was checked, and of magnetic compounds only two oxides, whose O vacancies were 0.3 and 0.9 eV too high."}, "notes": ["The remaining notes are on the crystal's structure and ground state.", "r²SCAN+rVV10 can give a metal moments that are too large, or that the real one lacks, and can choose the wrong order."], "caution": "The crystal's structure or ground state is in some doubt; see the notes after the results.", "values": {"formation_energy_with_its_atom_put_in_its_element_eV": null, "element_as": null, "change_of_net_moment_muB": null}, "structure": {"cell": {"a": 3.472, "c": 12.994}, "sites": [["Nb", "2c", "1/3", "2/3", 0.25], ["Se", "4f", "1/3", "2/3", 0.6216]], "relaxed_in": "r²SCAN+rVV10", "starting_structure": "a calculated one from the Materials Project"}, "ground_state": {"method": "r²SCAN+rVV10", "program": "dft", "energy_above_hull_meV_per_atom": 0, "magnetic_order": "ferromagnetic", "kind_of_order_is_decided_in_this_method": false}, "notes_on_the_results": {"notes": ["Its energy isn't settled. It changes the moments of atoms over 5.6 Å away by up to 0.4 μB, so the supercell has left the crystal's magnetic state. In a supercell of 54 atoms that repeats every 10.4 Å, the calculation gave 5.38 eV for the vacancy, against bcc Nb (space group Im-3m). The cell's net moment changed by −6.16 μB. A lone vacancy's energy in this crystal may be very different, so nothing here counts as a value. A learned potential (PET-OMat) gave DFT its first guess.", "The remaining notes are on the crystal's structure and ground state.", "The magnetic order is undecided, since the lowest states are too close to rank with confidence."]}, "run_times": {"this_property": ["The learned potential PET-OMat, relaxations of a supercell with a vacancy (53 atoms, 1 defect position): 41 s on 16 vCPUs (AMD EPYC).", "r²SCAN+rVV10 relaxation in a fixed cell, 3 runs (3×3×3 k-mesh, spin-polarised): from 3.6 min (54 atoms, 7 steps) to 4.1 min (53 atoms, 5 steps) on 16 vCPUs (AMD EPYC), summing to 12 min.", "r²SCAN+rVV10 single point, 4 runs (spin-polarised): from 13 s (6 atoms, 1,620 k-points) to 11 min (53 atoms, 180 k-points) on 16 vCPUs (AMD EPYC), summing to 18 min.", "r²SCAN+rVV10 single point (6 atoms, 243 k-points, spin-polarised): 10 s on 4 vCPUs (AMD EPYC).", "Together these used 8.0 vCPU-hours.", "Its runs, timed or not, include those on the perfect crystal, but not any shared ones behind its element's energy."]}}